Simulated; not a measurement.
{"formula": "K3GdAt6", "space_group": "C2", "property": "Mössbauer parameters", "of": {"nucleus": "155Gd"}, "method": {"name": "r²SCAN+rVV10", "program": "dft", "known_error": "In our tests its isomer shifts missed 17 measured ones by 0.02 mm/s on average, of a range of 0.7."}, "notes": ["The parameters are for atoms at rest. Velocities are for the γ ray of 86.5 keV. The coupling is eQVzz, for the ground level's tabulated quadrupole moment Q of +1270 mb (Stone, IAEA, INDC(NDS)-0833, 2021).", "The isomer shift is against a source in SmPd₃, from the density at the nucleus by a straight line that is fitted to the measured shifts of 17 sites. Thirteen of those sites are in closely related silicides, and none is in an oxide. In our tests on three metals, Vzz was 0.4 to 1.6 times the measured one.", "Spin–orbit coupling is left out, which can move the gradients at and beside Gd and At. In our tests it moved some heavy elements' by next to nothing, and Bi's in Bi₂Se₃ by over half.", "The gradients are those of the magnetic state, whose order, uneven filling of the orbitals or slight distortion can give a site a gradient or an asymmetry that the structure's symmetry forbids.", "Where the asymmetry is near 1, the signs and Vzz's axis say little.", "The remaining notes are on the crystal's structure and ground state.", "Nearly all the compounds of At from which the hull is built are copies of like elements' compounds, so a missing competing phase is likelier than usual.", "Spin–orbit coupling, left out unless a result names it, is strong in At. In our r²SCAN tests it raised four astatides' formation energies by 0.2 eV per At atom, lowered KAtF₄'s by as much, and narrowed the astatides' gaps by up to 0.9 eV.", "The gap in r²SCAN+rVV10 is typically 20 to 30% too narrow, by our tests.", "With spin–orbit coupling a gap in r²SCAN+rVV10 is usually too narrow, so it needn't be nearer the real one than the gap without.", "r²SCAN+rVV10 can choose the wrong magnetic order, or give one to a crystal that really has none."], "caution": "The crystal's structure or ground state is in some doubt; see the notes after the results.", "values": {"sites": {"Gd": {"isomer_shift_mm_per_s": 0.54, "quadrupole_coupling_mm_per_s": 0.87, "Vzz_1e21_V_per_m2": 1.98, "asymmetry": 0.81, "Vzz_axis": "along b"}}}, "structure": {"cell": {"a": 8.611, "b": 14.728, "c": 8.3, "beta": 111.3}, "sites": [["K", "2a", 0, 0, 0], ["K", "2a", 0, 0.333, 0], ["K", "2b", 0, 0.8474, 0.5], ["Gd", "2a", 0, 0.6664, 0], ["At", "4c", 0.2128, 0.6636, 0.7592], ["At", "4c", 0.2401, 0.8146, 0.2429], ["At", "4c", 0.2337, 0.5185, 0.2477]], "relaxed_in": "r²SCAN+rVV10", "starting_structure": "a guess, made by putting other elements into another crystal's structure, with its cell estimated from like compounds, by learned potentials and a fit to DFT's volumes"}, "ground_state": {"method": "r²SCAN+rVV10", "program": "dft", "energy_above_hull_meV_per_atom": 39, "magnetic_order": "ferromagnetic", "kind_of_order_is_decided_in_this_method": false}, "notes_on_the_results": {"notes": ["No hyperfine field is given, since in our tests at Eu and Gd its contact part was 3 to 8 times the whole measured field.", "The remaining notes are on the crystal's structure and ground state.", "The magnetic order is undecided, since the lowest states are too close to rank with confidence. The spins lie 8.3 Å or more apart and hardly couple, so they would be paramagnetic at all but the lowest temperatures."]}, "run_times": {"this_property": ["r²SCAN+rVV10 single point with electric field gradients (10 atoms, 96 k-points, spin-polarised): 2.5 min on 16 vCPUs (Intel Xeon)."]}}